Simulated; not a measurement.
{"property": "binding energies and charge levels of a defect pair", "host": "β-Ga₂O₃", "formula": "Ga2O3", "space_group": "C2/m", "defect": "In on a site of Ga next to an interstitial H", "symbol": "In_Ga–H_i", "method": "The defects' values and the gaps are calculated by DFT, and not measured. The main ones are the hybrid HSE06's, with PBE0's and r²SCAN's beside them where those were obtained. The program is the DFT code, a plane-wave PAW code, at 420 eV, with one mean-value k-point in each supercell. In every functional the cell is held at r²SCAN's lattice, and the host's sites and the distances between them are r²SCAN's. At each charge r²SCAN relaxed many starts in the small cell (sites, bonds made or broken, spins and random moves), and the best of those in the main cell. HSE06 then relaxed the best few at the charges that might be stable, with further starts where a carrier might settle on one atom. PBE0, whose gap is wider, relaxed HSE06's lowest states again. Charged cells have Kumagai and Oba's correction (Phys. Rev. B 89, 195205), by our own code, with the static permittivity. Band edges are the perfect crystal's in the same functional, a hybrid's from a coarse mesh plus r²SCAN's change to a fine one, and they aren't shifted to the measured gap. As a check of the size, r²SCAN's lowest structures were relaxed again in the large cell. There is no spin–orbit coupling, dispersion term or vibrational energy. Each run's spin is collinear and fixed. Open shells with no net spin were tried only on dangling bonds in a covalent crystal, or where some moments had turned over by themselves. Holes on separate anions were mostly tried only with parallel spins, so their net spin is undecided.", "known_error": "Against 60 measured levels of pairs, most of them in Si and none a deep one in an oxide, this method's HSE06 missed by 0.09 eV on average and by at most 0.42, so close levels or spins may be in the wrong order, and 14 of the 60 came out metastable or at or beyond a band's edge. Against 18 measured binding energies HSE06 missed by 0.21 eV on average and by at most 0.74, nearly always binding too strongly. Other functionals' values weren't checked against measurements. Levels in wide-gap oxides and nitrides are probably less sure, since they move with the share of exact exchange. The large cell moved about 95% of r²SCAN's levels and bindings by 0.09 eV or less, though it tends to move a layered host's further. Searching 61 defects again, with three times the random moves, found a lower state in HSE06 for 5 of them, by 0.2 to 0.5 eV, and at 7 of 183 stable charges.", "definitions": "The two parts are nearest neighbours of their kinds of site, and an interstitial lies beside its partner or on an atom beside it. A binding energy is the separate parts' energy less the pair's, so it's positive where they attract. At a fixed charge the parts share it in the cheapest way that their counted states allow, which may leave a hole (h⁺) or an electron (e⁻) to the crystal. At a given Fermi level each has its own stable charge, and electrons come and go at that level. A neutral defect is the lowest of its neutral state and its charged ones with their carriers given to the crystal, at the band's edge or self-trapped. Each charge has the lowest sites, shape and spin that were found for it, so a level may join states on unlike sites. Levels are thermodynamic. Stable charges, structures and unlabelled values are HSE06's. A level at or just beyond an edge is of a localised state, and may lie inside the real gap, above all where HSE06's is too narrow. Another functional's values are for the same charges, from its own valence band, and may lie outside its own gap. They're left out where no such state was obtained in it, or its lowest isn't counted. A state isn't counted if a carrier has over 30% of its weight spread on the far half of the atoms, so shallow, hydrogen-like levels are missing, and such a donor or acceptor shows as charged across the gap. Nor is one in which the host breaks down at an extreme charge, by joining its anions with more holes than the parts bring or by further atoms leaving their sites, though most that have a milder charge's shape do count, as do most pairs with v_O at +2. Such states weren't searched in full. A state's energy is its cell's less the perfect cell's, with its electrons exchanged at the valence band's top and no reservoir for its atoms. Its nearest atoms are in Å from its middle. An atom's moment is the spin in its share of the cell, which can be a neighbour's dangling bond's. A small v is a vacancy.", "band_gap_eV": {"HSE06": 4.18, "PBE0": 4.9, "r2SCAN": 3.03}, "binding_energies": {"at_fixed_charge": [{"reaction": "In_Ga(0) + H_i(+1) → In_Ga–H_i(+1)", "binding_eV": {"HSE06": 0.04, "PBE0": 0.05, "r2SCAN": 0.05, "r2SCAN_in_the_large_cell": 0.06}}], "by_fermi_level_in_HSE06": [{"fermi_level": "the host's own trapped hole's", "reaction": "In_Ga(0) + H_i(+1) → In_Ga–H_i(+1)", "binding_eV": {"HSE06": 0.04}}, {"fermi_level": "mid-gap", "reaction": "In_Ga(0) + H_i(+1) → In_Ga–H_i(+1)", "binding_eV": {"HSE06": 0.04}}, {"fermi_level": "the conduction band's bottom", "reaction": "In_Ga(0) + H_i(+1) → In_Ga–H_i(+1)", "binding_eV": {"HSE06": 0.04}}], "between_neutral_defects_in_HSE06": {"binding_eV": {"HSE06": 0.04}, "with_their_carriers_in_the_crystal": ["In_Ga–H_i(+1)", "H_i(+1)"]}}, "stable_charges_in_HSE06": [1], "charge_transition_levels": [], "levels_at_or_just_beyond_an_edge_in_HSE06": [{"transition": "(+1/-1)", "above_valence_band_eV": {"HSE06": 4.36, "r2SCAN": 3.43}, "below_conduction_band_in_HSE06_eV": -0.18}], "parts_alone": {"In_Ga": {"stable_charges_in_HSE06": [0], "charge_transition_levels": []}, "H_i": {"stable_charges_in_HSE06": [1], "charge_transition_levels": [], "levels_at_or_just_beyond_an_edge_in_HSE06": [{"transition": "(+1/-1)", "above_valence_band_eV": {"HSE06": 4.4, "PBE0": 4.79, "r2SCAN": 3.47, "r2SCAN_in_the_large_cell": 3.46}, "below_conduction_band_in_HSE06_eV": -0.21, "below_conduction_band_in_PBE0_eV": 0.12}]}}, "states": [{"method": "HSE06", "charge": 1, "stable_for_fermi_levels_eV": [0.0, 4.18], "net_spin_μB": 0, "structure": "One In lies on a 6-fold site of Ga, with 6 O at 2.06 to 2.26 Å. One H lies between the sites, with 1 O at 0.99 Å. Those two atoms are 2.95 Å apart.", "energy_eV": {"HSE06": -1836.094}, "of_which_Kumagai_Oba_correction_eV": 0.228, "nearest_atoms": ["In -0.68 1.03 0.80", "H 0.68 -1.03 -0.80", "O -0.22 -0.71 -0.57", "O 2.03 -1.96 -1.51", "O -2.70 0.99 0.39", "O -0.29 2.66 -0.42", "O 1.32 0.98 1.52", "O -0.82 2.62 2.26", "O -0.83 -0.62 2.21", "Ga -0.91 -0.53 -2.36", "Ga 2.63 -2.05 0.25", "Ga -0.72 -2.16 0.91", "O 1.22 -2.03 1.48", "O 2.09 1.00 -1.56", "Ga 2.47 -0.49 -2.76"], "next_state_found": {"method": "HSE06", "higher_by_eV": {"HSE06": 0.05}, "net_spin_μB": 0, "structure": "One In lies on a 6-fold site of Ga, with 6 O at 2.06 to 2.21 Å and 1 H at 2.66 Å. One H lies between the sites, with 1 O at 1.04 Å. Those two atoms are 2.66 Å apart."}}, {"method": "HSE06", "charge": -1, "stable_for_fermi_levels_eV": null, "net_spin_μB": 0, "structure": "One In lies on a 6-fold site of Ga, with 6 O at 2.08 to 2.23 Å and 1 H at 2.61 Å. One H lies between the sites, with 2 Ga at 1.70 to 1.71 Å. Those two atoms are 2.61 Å apart.", "energy_eV": {"HSE06": -1827.372}, "of_which_Kumagai_Oba_correction_eV": 0.072}], "search": {"charges_tried": [-3, -2, -1, 0, 1], "r2SCAN_relaxations_in_the_small_cell": 308, "r2SCAN_relaxations_in_the_main_cell": 16, "HSE06_relaxations": 7}, "host_crystal": {"lattice": "relaxed in r²SCAN", "primitive_cell_Å": ["0.0000 3.0389 0.0000", "-1.3883 0.0000 5.6397", "6.1273 -1.5195 0.0024"], "atoms_Å": ["Ga 0.7000 0.0000 1.6630", "Ga 4.0390 1.5195 3.9792", "Ga 3.9246 0.0000 1.0480", "Ga 0.8144 1.5195 4.5941", "O 1.1667 0.0000 3.4363", "O 3.5723 1.5195 2.2059", "O 2.0360 0.0000 0.3591", "O 2.7030 1.5195 5.2830", "O 5.0319 0.0000 4.2674", "O -0.2929 1.5195 1.3748"], "static_permittivity_in_r2SCAN_xx_yy_zz": [10.2, 10.4, 12.2], "supercells": {"small": {"atoms": 80, "nearest_image_Å": 9.5}, "main": {"atoms": 170, "nearest_image_Å": 12.6, "matrix": [[-2, -2, -1], [-4, 1, 0], [1, -1, -2]], "k_point": [0.23, -0.188, -0.083]}, "large": {"atoms": 340, "nearest_image_Å": 16.3}}}, "notes_on_the_results": {"notes_with_values_in_HSE06_unless_they_name_another_method": ["In HSE06 the host traps a hole by itself, 0.24 eV from the band's edge, so a further one that a defect holds no more than 0.05 eV deeper isn't counted."]}, "run_times": ["search of many r²SCAN relaxations, four at a time, in the small cell, 8 runs (80 to 81 atoms): 481 to 1,271 s each on 16 vCPUs (AMD EPYC).", "r²SCAN relaxation, in the main cell, 17 runs: 52 to 375 s each on 8 vCPUs (AMD EPYC).", "HSE06 band edges, in the primitive cell (10 atoms): 16 s on 32 vCPUs (AMD EPYC).", "r²SCAN band edges, in the primitive cell, 2 runs (10 atoms): 4 to 44 s each on 32 vCPUs (AMD EPYC).", "HSE06 relaxation, in the main cell, 8 runs: 7 to 23 s each on one H100.", "r²SCAN relaxation, in the large cell: 58 s on 32 vCPUs (AMD EPYC).", "r²SCAN relaxation, in the large cell: 6 s on one H100.", "PBE0 relaxation, in the main cell, 2 runs: 6 to 7 s each on one H100.", "PBE0 band edges, in the primitive cell (10 atoms): 13 s on 32 vCPUs (AMD EPYC)."]}